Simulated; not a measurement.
{"material": "amorphous Ge₀.₈Si₀.₂O₂ on 4H-SiC", "family": "amorphous insulators on GaN and silicon carbide", "design": {"channel": "4H-SiC", "host": "Ge", "guest": "Si", "share": 0.2, "nitrogen": 0}, "what": "one periodic stack of amorphous Ge₀.₈Si₀.₂O₂ and 4H-SiC(0001), with two interfaces", "formula": "C120Ge28H24O82Si127", "method": "Quenched from the melt with the learned potential PET-MAD, and partly relaxed in r²SCAN with the channel's inner planes held. The barriers use this stack's line-up, HSE06 edges for the channel, and dielectric-dependent PBE0 edges for the vibrating glass. The channel is two mirrored halves, whose backs are capped with hydrogen and face each other across a gap.", "check_against_measurements": {"summary": "Barriers for holes were compared with 18 photoemission values from three groups, mostly of simple oxides on GaN. A change of insulator within one group's values was 0.63 eV off, against 1.03 eV for predicting no change, but among the metal oxides alone it was hardly better than predicting no change. Barriers for electrons failed the same check (1.6 eV off, no better than no change), and oxynitrides, the interface's own dipole and the other properties are unchecked.", "properties": {"barrier for holes": {"bar": "missed, with an error in a change of 0.63 eV, where 0.5 was allowed and predicting no change gives 1.03", "least_change_taken_as_resolved": "0.65 eV"}}, "failed": {"barrier for electrons": "an error in a change of 1.63 eV, against a bar of 0.50 and 1.60 for predicting no change"}}, "known_limit": "Against 12 measured cases on GaN and SiC, ten of this method's conduction edges were within about 0.8 eV, as often high as low. MgO's was about 3 eV too low, and that of an oxide of Al and Ti 1.5 eV too high. So a change in the barrier for electrons between insulators was no better than predicting none.", "caveats": ["By our own rule, a cell is partly crystallised if its cations' strongest Bragg peak is over half a perfect crystal's. Glassy ones have 0.15 to 0.4 of it, and some lie between.", "The hybrid's gaps of these glasses can miss those of real films by about 2 eV either way. Silica's is 9.9 eV against a measured 8.9 (Afanas'ev and Stesmans, 2000), and MgO's barriers on GaN are 2.3 eV for holes and 0.1 for electrons, against a measured 1.2 and 2.8 (Supardan and colleagues, 2019)."], "quench_ps": 13.8, "partly_crystallised": false, "strongest_bragg_peak_of_the_cations": 0.265, "barriers_ev": {"electrons": 0.811, "holes": 3.189}, "r2scan_gap_at_one_k_point_ev": 2.659, "largest_force_left_ev_angstrom": 0.123, "structure_from_learned_potential": {"lattice_angstrom": [[9.228, 5.328, 0.0], [-9.228, 5.328, 0.0], [0.0, 0.0, 46.661]], "sites_fractional": [["Si", 0.9983, 0.5004, 0.5857], ["Si", 0.1599, 0.8295, 0.5875], ["Si", 0.0014, 0.0028, 0.5865], ["Si", 0.1668, 0.3313, 0.5872], ["Si", 0.3375, 0.6729, 0.5874], ["Si", 0.3315, 0.1683, 0.5861], ["Si", 0.4981, 0.503, 0.5907], ["Si", 0.6725, 0.8411, 0.5881], ["Si", 0.4972, 0.0035, 0.5883], ["Si", 0.6652, 0.3401, 0.5866], ["Si", 0.8272, 0.6639, 0.587], ["Si", 0.8351, 0.1729, 0.5877], ["C", 0.1669, 0.6673, 0.5739], ["C", 0.3292, 0.9981, 0.5745], ["C", 0.1662, 0.1676, 0.5721], ["C", 0.3324, 0.502, 0.5753], ["C", 0.5039, 0.8397, 0.5745], ["C", 0.4975, 0.3369, 0.574], ["C", 0.6631, 0.6693, 0.5747], ["C", 0.836, 0.0065, 0.5741], ["C", 0.6657, 0.1696, 0.5749], ["C", 0.8339, 0.5018, 0.5726], ["C", 0.9961, 0.8327, 0.5741], ["C", 0.0014, 0.3357, 0.574], ["Si", 0.1667, 0.6667, 0.5333], ["Si", 0.3324, 0.9994, 0.5336], ["Si", 0.1666, 0.1669, 0.5327], ["Si", 0.3336, 0.5002, 0.5341], ["Si", 0.5011, 0.8346, 0.5338], ["Si", 0.4994, 0.3347, 0.5336], ["Si", 0.6653, 0.6668, 0.534], ["Si", 0.8337, 0.0011, 0.5335], ["Si", 0.6662, 0.1668, 0.5338], ["Si", 0.8333, 0.5003, 0.5328], ["Si", 0.9993, 0.8332, 0.5335], ["Si", 0.0003, 0.3335, 0.5333], ["C", 0.1667, 0.5, 0.52], ["C", 0.3333, 0.8333, 0.52], ["C", 0.1667, 1.0, 0.52], ["C", 0.3333, 0.3333, 0.52], ["C", 0.5, 0.6667, 0.52], ["C", 0.5, 0.1667, 0.52], ["C", 0.6667, 0.5, 0.52], ["C", 0.8333, 0.8333, 0.52], ["C", 0.6667, 1.0, 0.52], ["C", 0.8333, 0.3333, 0.52], ["C", 0.0, 0.6667, 0.52], ["C", 0.0, 0.1667, 0.52], ["Si", 0.1667, 0.5, 0.4794], ["Si", 0.3333, 0.8333, 0.4794], ["Si", 0.1667, 1.0, 0.4794], ["Si", 0.3333, 0.3333, 0.4794], ["Si", 0.5, 0.6667, 0.4794], ["Si", 0.5, 0.1667, 0.4794], ["Si", 0.6667, 0.5, 0.4794], ["Si", 0.8333, 0.8333, 0.4794], ["Si", 0.6667, 1.0, 0.4794], ["Si", 0.8333, 0.3333, 0.4794], ["Si", 0.0, 0.6667, 0.4794], ["Si", 0.0, 0.1667, 0.4794], ["C", 0.1667, 0.6667, 0.4659], ["C", 0.3333, 0.0, 0.4659], ["C", 0.1667, 0.1667, 0.4659], ["C", 0.3333, 0.5, 0.4659], ["C", 0.5, 0.8333, 0.4659], ["C", 0.5, 0.3333, 0.4659], ["C", 0.6667, 0.6667, 0.4659], ["C", 0.8333, 0.0, 0.4659], ["C", 0.6667, 0.1667, 0.4659], ["C", 0.8333, 0.5, 0.4659], ["C", 0.0, 0.8333, 0.4659], ["C", 0.0, 0.3333, 0.4659], ["Si", 0.1667, 0.6667, 0.4254], ["Si", 0.3333, 0.0, 0.4254], ["Si", 0.1667, 0.1667, 0.4254], ["Si", 0.3333, 0.5, 0.4254], ["Si", 0.5, 0.8333, 0.4254], ["Si", 0.5, 0.3333, 0.4254], ["Si", 0.6667, 0.6667, 0.4254], ["Si", 0.8333, 0.0, 0.4254], ["Si", 0.6667, 0.1667, 0.4254], ["Si", 0.8333, 0.5, 0.4254], ["Si", 0.0, 0.8333, 0.4254], ["Si", 0.0, 0.3333, 0.4254], ["C", 1.0, 0.5, 0.4121], ["C", 0.1667, 0.8333, 0.4121], ["C", 0.0, 0.0, 0.4121], ["C", 0.1667, 0.3333, 0.4121], ["C", 0.3333, 0.6667, 0.4121], ["C", 0.3333, 0.1667, 0.4121], ["C", 0.5, 0.5, 0.4121], ["C", 0.6667, 0.8333, 0.4121], ["C", 0.5, 1.0, 0.4121], ["C", 0.6667, 0.3333, 0.4121], ["C", 0.8333, 0.6667, 0.4121], ["C", 0.8333, 0.1667, 0.4121], ["Si", 1.0, 0.5, 0.3715], ["Si", 0.1667, 0.8333, 0.3715], ["Si", 0.0, 0.0, 0.3715], ["Si", 0.1667, 0.3333, 0.3715], ["Si", 0.3333, 0.6667, 0.3715], ["Si", 0.3333, 0.1667, 0.3715], ["Si", 0.5, 0.5, 0.3715], ["Si", 0.6667, 0.8333, 0.3715], ["Si", 0.5, 1.0, 0.3715], ["Si", 0.6667, 0.3333, 0.3715], ["Si", 0.8333, 0.6667, 0.3715], ["Si", 0.8333, 0.1667, 0.3715], ["C", 0.1667, 0.6667, 0.3579], ["C", 0.3333, 0.0, 0.3579], ["C", 0.1667, 0.1667, 0.3579], ["C", 0.3333, 0.5, 0.3579], ["C", 0.5, 0.8333, 0.3579], ["C", 0.5, 0.3333, 0.3579], ["C", 0.6667, 0.6667, 0.3579], ["C", 0.8333, 0.0, 0.3579], ["C", 0.6667, 0.1667, 0.3579], ["C", 0.8333, 0.5, 0.3579], ["C", 0.0, 0.8333, 0.3579], ["C", 0.0, 0.3333, 0.3579], ["H", 0.1667, 0.6667, 0.335], ["H", 0.3333, 0.0, 0.335], ["H", 0.1667, 0.1667, 0.335], ["H", 0.3333, 0.5, 0.335], ["H", 0.5, 0.8333, 0.335], ["H", 0.5, 0.3333, 0.335], ["H", 0.6667, 0.6667, 0.335], ["H", 0.8333, 0.0, 0.335], ["H", 0.6667, 0.1667, 0.335], ["H", 0.8333, 0.5, 0.335], ["H", 0.0, 0.8333, 0.335], ["H", 0.0, 0.3333, 0.335], ["Si", 0.0003, 0.4992, 1.0], ["Si", 0.1689, 0.8398, 0.9992], ["Si", 0.0057, 0.005, 0.9999], ["Si", 0.1663, 0.3361, 0.0003], ["Si", 0.3362, 0.6718, 0.9979], ["Si", 0.3343, 0.1693, 0.0019], ["Si", 0.4986, 0.5004, 0.0], ["Si", 0.6708, 0.8446, 0.9989], ["Si", 0.5025, 0.0043, 0.0008], ["Si", 0.6663, 0.3375, 0.9996], ["Si", 0.8369, 0.6699, 0.9991], ["Si", 0.8384, 0.1709, 0.0024], ["C", 0.168, 0.6706, 0.0115], ["C", 0.3351, 0.0024, 0.014], ["C", 0.1686, 0.171, 0.0142], ["C", 0.3341, 0.5042, 0.0125], ["C", 0.5013, 0.8361, 0.0132], ["C", 0.501, 0.3359, 0.0139], ["C", 0.6681, 0.6714, 0.0113], ["C", 0.8385, 0.0034, 0.0138], ["C", 0.6695, 0.1718, 0.0135], ["C", 0.8341, 0.5024, 0.0129], ["C", 0.0015, 0.836, 0.0132], ["C", 0.0027, 0.337, 0.015], ["Si", 0.1672, 0.6677, 0.0532], ["Si", 0.3334, 0.9999, 0.0542], ["Si", 0.1666, 0.1674, 0.0543], ["Si", 0.3334, 0.501, 0.0535], ["Si", 0.4999, 0.8332, 0.0537], ["Si", 0.5002, 0.3337, 0.0543], ["Si", 0.667, 0.6679, 0.0531], ["Si", 0.8344, 0.0001, 0.0541], ["Si", 0.667, 0.1679, 0.0541], ["Si", 0.8334, 0.5003, 0.0537], ["Si", 0.0001, 0.8336, 0.0537], ["Si", 0.0006, 0.334, 0.0547], ["C", 0.1667, 0.5, 0.0673], ["C", 0.3333, 0.8333, 0.0673], ["C", 0.1667, 1.0, 0.0673], ["C", 0.3333, 0.3333, 0.0673], ["C", 0.5, 0.6667, 0.0673], ["C", 0.5, 0.1667, 0.0673], ["C", 0.6667, 0.5, 0.0673], ["C", 0.8333, 0.8333, 0.0673], ["C", 0.6667, 1.0, 0.0673], ["C", 0.8333, 0.3333, 0.0673], ["C", 0.0, 0.6667, 0.0673], ["C", 0.0, 0.1667, 0.0673], ["Si", 0.1667, 0.5, 0.1079], ["Si", 0.3333, 0.8333, 0.1079], ["Si", 0.1667, 1.0, 0.1079], ["Si", 0.3333, 0.3333, 0.1079], ["Si", 0.5, 0.6667, 0.1079], ["Si", 0.5, 0.1667, 0.1079], ["Si", 0.6667, 0.5, 0.1079], ["Si", 0.8333, 0.8333, 0.1079], ["Si", 0.6667, 1.0, 0.1079], ["Si", 0.8333, 0.3333, 0.1079], ["Si", 0.0, 0.6667, 0.1079], ["Si", 0.0, 0.1667, 0.1079], ["C", 0.1667, 0.6667, 0.1214], ["C", 0.3333, 0.0, 0.1214], ["C", 0.1667, 0.1667, 0.1214], ["C", 0.3333, 0.5, 0.1214], ["C", 0.5, 0.8333, 0.1214], ["C", 0.5, 0.3333, 0.1214], ["C", 0.6667, 0.6667, 0.1214], ["C", 0.8333, 0.0, 0.1214], ["C", 0.6667, 0.1667, 0.1214], ["C", 0.8333, 0.5, 0.1214], ["C", 0.0, 0.8333, 0.1214], ["C", 0.0, 0.3333, 0.1214], ["Si", 0.1667, 0.6667, 0.1619], ["Si", 0.3333, 0.0, 0.1619], ["Si", 0.1667, 0.1667, 0.1619], ["Si", 0.3333, 0.5, 0.1619], ["Si", 0.5, 0.8333, 0.1619], ["Si", 0.5, 0.3333, 0.1619], ["Si", 0.6667, 0.6667, 0.1619], ["Si", 0.8333, 0.0, 0.1619], ["Si", 0.6667, 0.1667, 0.1619], ["Si", 0.8333, 0.5, 0.1619], ["Si", 0.0, 0.8333, 0.1619], ["Si", 0.0, 0.3333, 0.1619], ["C", 1.0, 0.5, 0.1753], ["C", 0.1667, 0.8333, 0.1753], ["C", 0.0, 0.0, 0.1753], ["C", 0.1667, 0.3333, 0.1753], ["C", 0.3333, 0.6667, 0.1753], ["C", 0.3333, 0.1667, 0.1753], ["C", 0.5, 0.5, 0.1753], ["C", 0.6667, 0.8333, 0.1753], ["C", 0.5, 1.0, 0.1753], ["C", 0.6667, 0.3333, 0.1753], ["C", 0.8333, 0.6667, 0.1753], ["C", 0.8333, 0.1667, 0.1753], ["Si", 1.0, 0.5, 0.2158], ["Si", 0.1667, 0.8333, 0.2158], ["Si", 0.0, 0.0, 0.2158], ["Si", 0.1667, 0.3333, 0.2158], ["Si", 0.3333, 0.6667, 0.2158], ["Si", 0.3333, 0.1667, 0.2158], ["Si", 0.5, 0.5, 0.2158], ["Si", 0.6667, 0.8333, 0.2158], ["Si", 0.5, 1.0, 0.2158], ["Si", 0.6667, 0.3333, 0.2158], ["Si", 0.8333, 0.6667, 0.2158], ["Si", 0.8333, 0.1667, 0.2158], ["C", 0.1667, 0.6667, 0.2294], ["C", 0.3333, 0.0, 0.2294], ["C", 0.1667, 0.1667, 0.2294], ["C", 0.3333, 0.5, 0.2294], ["C", 0.5, 0.8333, 0.2294], ["C", 0.5, 0.3333, 0.2294], ["C", 0.6667, 0.6667, 0.2294], ["C", 0.8333, 0.0, 0.2294], ["C", 0.6667, 0.1667, 0.2294], ["C", 0.8333, 0.5, 0.2294], ["C", 0.0, 0.8333, 0.2294], ["C", 0.0, 0.3333, 0.2294], ["H", 0.1667, 0.6667, 0.2523], ["H", 0.3333, 0.0, 0.2523], ["H", 0.1667, 0.1667, 0.2523], ["H", 0.3333, 0.5, 0.2523], ["H", 0.5, 0.8333, 0.2523], ["H", 0.5, 0.3333, 0.2523], ["H", 0.6667, 0.6667, 0.2523], ["H", 0.8333, 0.0, 0.2523], ["H", 0.6667, 0.1667, 0.2523], ["H", 0.8333, 0.5, 0.2523], ["H", 0.0, 0.8333, 0.2523], ["H", 0.0, 0.3333, 0.2523], ["O", 0.262, 0.1527, 0.7229], ["Ge", 0.4056, 0.8827, 0.8152], ["O", 0.9396, 0.9139, 0.8596], ["O", 0.0092, 0.3395, 0.676], ["Ge", 0.5445, 0.3875, 0.9432], ["O", 0.9942, 0.477, 0.9652], ["O", 0.323, 0.1587, 0.9665], ["Ge", 0.557, 0.6001, 0.8927], ["O", 0.7041, 0.8691, 0.6226], ["O", 0.0223, 0.0184, 0.6216], ["O", 0.5247, 0.9026, 0.7874], ["O", 0.4495, 0.505, 0.7047], ["Ge", 0.4649, 0.3341, 0.8485], ["O", 0.5426, 0.87, 0.9185], ["Si", 0.8475, 0.8955, 0.8884], ["O", 0.9794, 0.5909, 0.7715], ["O", 0.4423, 0.6601, 0.7517], ["Ge", 0.8715, 0.4042, 0.765], ["O", 0.9276, 0.0456, 0.7397], ["O", 0.3536, 0.7003, 0.6217], ["O", 0.6716, 0.0769, 0.867], ["O", 0.0354, 0.013, 0.9648], ["Ge", 0.2484, 0.7896, 0.7053], ["Si", 0.341, 0.1386, 0.8961], ["O", 0.8697, 0.6165, 0.861], ["O", 0.8464, 0.3337, 0.8714], ["O", 0.9921, 0.3187, 0.9128], ["Ge", 0.4952, 0.0227, 0.6603], ["O", 0.6669, 0.3571, 0.6207], ["O", 0.9295, 0.6215, 0.6643], ["O", 0.5298, 0.7281, 0.6649], ["Ge", 0.995, 0.3265, 0.9489], ["O", 0.9781, 0.7957, 0.8108], ["O", 0.1771, 0.1464, 0.6685], ["O", 0.3875, 0.8393, 0.6756], ["O", 0.8197, 0.9212, 0.6846], ["Si", 0.3415, 0.6717, 0.6559], ["O", 0.4261, 0.0548, 0.8866], ["O", 0.4681, 0.055, 0.8293], ["O", 0.5562, 0.4635, 0.7569], ["O", 0.9934, 0.4995, 0.6225], ["Ge", 0.3842, 0.7132, 0.9265], ["O", 0.7064, 0.1588, 0.9234], ["O", 0.391, 0.7851, 0.8473], ["O", 0.356, 0.8749, 0.7354], ["O", 0.2352, 0.7852, 0.7996], ["O", 0.4473, 0.284, 0.915], ["Ge", 0.852, 0.6601, 0.9272], ["Ge", 0.4852, 0.5315, 0.6663], ["O", 0.8702, 0.3855, 0.7273], ["Ge", 0.2579, 0.0747, 0.6906], ["O", 0.8496, 0.1899, 0.6231], ["O", 0.5951, 0.2883, 0.8579], ["Ge", 0.2288, 0.0937, 0.7586], ["Ge", 0.7773, 0.9129, 0.7221], ["O", 0.1741, 0.6408, 0.6621], ["O", 0.3363, 0.6749, 0.9628], ["O", 0.4021, 0.1512, 0.7723], ["O", 0.5098, 0.0119, 0.966], ["Ge", 0.5355, 0.3306, 0.7807], ["O", 0.1496, 0.613, 0.7167], ["Ge", 0.752, 0.4994, 0.648], ["Ge", 0.6924, 0.8963, 0.6589], ["O", 0.3078, 0.5078, 0.6627], ["Ge", 0.5432, 0.5883, 0.7353], ["O", 0.6816, 0.8792, 0.9645], ["Ge", 0.2438, 0.7457, 0.8699], ["Ge", 0.0337, 0.4272, 0.7098], ["O", 0.5079, 0.5034, 0.8617], ["Ge", 0.8173, 0.1832, 0.893], ["Si", 0.1669, 0.1596, 0.6345], ["O", 0.6795, 0.7733, 0.883], ["O", 0.167, 0.8545, 0.8611], ["O", 0.3108, 0.164, 0.621], ["O", 0.1171, 0.3475, 0.7287], ["O", 0.7604, 0.3482, 0.6666], ["O", 0.7243, 0.7357, 0.7325], ["O", 0.1372, 0.7987, 0.6226], ["O", 0.1742, 0.8705, 0.9641], ["O", 0.1639, 0.8835, 0.6927], ["Ge", 0.0776, 0.7668, 0.7846], ["O", 0.4847, 0.4802, 0.965], ["O", 0.8479, 0.1728, 0.9673], ["Si", 0.1806, 0.0181, 0.9514], ["O", 0.6343, 0.9455, 0.7292], ["O", 0.4666, 0.3641, 0.8121], ["O", 0.4057, 0.5718, 0.912], ["O", 0.8438, 0.6664, 0.9642], ["O", 0.6665, 0.045, 0.6668], ["O", 0.1068, 0.5691, 0.8625], ["Si", 0.0585, 0.6566, 0.643], ["Ge", 0.884, 0.3163, 0.6501], ["O", 0.9389, 0.2892, 0.7771], ["O", 0.6578, 0.5457, 0.9188], ["O", 0.6391, 0.5182, 0.6718], ["O", 0.3066, 0.2042, 0.8674], ["O", 0.1533, 0.1913, 0.7745], ["O", 0.8167, 0.6476, 0.6212], ["O", 0.1188, 0.9036, 0.7591], ["O", 0.9329, 0.5657, 0.9147], ["O", 0.4342, 0.125, 0.6773], ["O", 0.4952, 0.5055, 0.6252], ["Ge", 0.6407, 0.0022, 0.9441], ["O", 0.7031, 0.3361, 0.7818], ["Si", 0.5483, 0.1163, 0.8604], ["Ge", 0.991, 0.7918, 0.8477], ["Ge", 0.4859, 0.8412, 0.7519], ["O", 0.9062, 0.8298, 0.9139], ["O", 0.6539, 0.344, 0.964], ["O", 0.8686, 0.048, 0.8981], ["O", 0.4821, 0.0082, 0.6232], ["Ge", 0.0266, 0.2194, 0.7556], ["O", 0.1599, 0.3007, 0.6221], ["Ge", 0.9388, 0.5146, 0.8783], ["O", 0.2568, 0.7356, 0.9073], ["O", 0.1487, 0.3318, 0.9653], ["O", 0.2045, 0.0392, 0.9173]]}, "structure_after_r2scan": {"lattice_angstrom": [[9.228, 5.328, 0.0], [-9.228, 5.328, 0.0], [0.0, 0.0, 46.661]], "sites_fractional": [["Si", 0.0008, 0.5, 0.5855], ["Si", 0.1606, 0.8266, 0.588], ["Si", 1.0, 0.9991, 0.5864], ["Si", 0.1648, 0.3273, 0.5878], ["Si", 0.3352, 0.6692, 0.5872], ["Si", 0.3306, 0.1647, 0.5864], ["Si", 0.4953, 0.4973, 0.59], ["Si", 0.6715, 0.8379, 0.588], ["Si", 0.4978, 0.0022, 0.5879], ["Si", 0.6669, 0.338, 0.5864], ["Si", 0.829, 0.6613, 0.5871], ["Si", 0.8332, 0.1705, 0.588], ["C", 0.1682, 0.667, 0.5733], ["C", 0.3291, 0.9959, 0.5748], ["C", 0.1657, 0.1649, 0.5723], ["C", 0.3307, 0.4989, 0.5754], ["C", 0.503, 0.8367, 0.5748], ["C", 0.4974, 0.3333, 0.5742], ["C", 0.6628, 0.6659, 0.5752], ["C", 0.8347, 0.0036, 0.5742], ["C", 0.6652, 0.1676, 0.5746], ["C", 0.8344, 0.4996, 0.5724], ["C", 0.997, 0.8306, 0.5743], ["C", 0.0006, 0.3327, 0.5743], ["Si", 0.1671, 0.6669, 0.5332], ["Si", 0.3321, 0.9987, 0.5337], ["Si", 0.1665, 0.1665, 0.5328], ["Si", 0.3328, 0.4994, 0.5341], ["Si", 0.501, 0.8342, 0.5338], ["Si", 0.4993, 0.3337, 0.5337], ["Si", 0.6654, 0.6662, 0.5341], ["Si", 0.8336, 0.0009, 0.5335], ["Si", 0.6664, 0.1666, 0.5337], ["Si", 0.8335, 0.4999, 0.5328], ["Si", 0.9996, 0.8327, 0.5336], ["Si", 0.0002, 0.3329, 0.5335], ["C", 0.1667, 0.5, 0.52], ["C", 0.3333, 0.8333, 0.52], ["C", 0.1667, 1.0, 0.52], ["C", 0.3333, 0.3333, 0.52], ["C", 0.5, 0.6667, 0.52], ["C", 0.5, 0.1667, 0.52], ["C", 0.6667, 0.5, 0.52], ["C", 0.8333, 0.8333, 0.52], ["C", 0.6667, 1.0, 0.52], ["C", 0.8333, 0.3333, 0.52], ["C", 0.0, 0.6667, 0.52], ["C", 0.0, 0.1667, 0.52], ["Si", 0.1667, 0.5, 0.4794], ["Si", 0.3333, 0.8333, 0.4794], ["Si", 0.1667, 1.0, 0.4794], ["Si", 0.3333, 0.3333, 0.4794], ["Si", 0.5, 0.6667, 0.4794], ["Si", 0.5, 0.1667, 0.4794], ["Si", 0.6667, 0.5, 0.4794], ["Si", 0.8333, 0.8333, 0.4794], ["Si", 0.6667, 1.0, 0.4794], ["Si", 0.8333, 0.3333, 0.4794], ["Si", 0.0, 0.6667, 0.4794], ["Si", 0.0, 0.1667, 0.4794], ["C", 0.1667, 0.6667, 0.4659], ["C", 0.3333, 0.0, 0.4659], ["C", 0.1667, 0.1667, 0.4659], ["C", 0.3333, 0.5, 0.4659], ["C", 0.5, 0.8333, 0.4659], ["C", 0.5, 0.3333, 0.4659], ["C", 0.6667, 0.6667, 0.4659], ["C", 0.8333, 0.0, 0.4659], ["C", 0.6667, 0.1667, 0.4659], ["C", 0.8333, 0.5, 0.4659], ["C", 0.0, 0.8333, 0.4659], ["C", 0.0, 0.3333, 0.4659], ["Si", 0.1667, 0.6667, 0.4254], ["Si", 0.3333, 0.0, 0.4254], ["Si", 0.1667, 0.1667, 0.4254], ["Si", 0.3333, 0.5, 0.4254], ["Si", 0.5, 0.8333, 0.4254], ["Si", 0.5, 0.3333, 0.4254], ["Si", 0.6667, 0.6667, 0.4254], ["Si", 0.8333, 0.0, 0.4254], ["Si", 0.6667, 0.1667, 0.4254], ["Si", 0.8333, 0.5, 0.4254], ["Si", 0.0, 0.8333, 0.4254], ["Si", 0.0, 0.3333, 0.4254], ["C", 1.0, 0.5, 0.4121], ["C", 0.1667, 0.8333, 0.4121], ["C", 0.0, 0.0, 0.4121], ["C", 0.1667, 0.3333, 0.4121], ["C", 0.3333, 0.6667, 0.4121], ["C", 0.3333, 0.1667, 0.4121], ["C", 0.5, 0.5, 0.4121], ["C", 0.6667, 0.8333, 0.4121], ["C", 0.5, 1.0, 0.4121], ["C", 0.6667, 0.3333, 0.4121], ["C", 0.8333, 0.6667, 0.4121], ["C", 0.8333, 0.1667, 0.4121], ["Si", 1.0, 0.5, 0.3715], ["Si", 0.1667, 0.8333, 0.3715], ["Si", 0.0, 0.0, 0.3715], ["Si", 0.1667, 0.3333, 0.3715], ["Si", 0.3333, 0.6667, 0.3715], ["Si", 0.3333, 0.1667, 0.3715], ["Si", 0.5, 0.5, 0.3715], ["Si", 0.6667, 0.8333, 0.3715], ["Si", 0.5, 1.0, 0.3715], ["Si", 0.6667, 0.3333, 0.3715], ["Si", 0.8333, 0.6667, 0.3715], ["Si", 0.8333, 0.1667, 0.3715], ["C", 0.1667, 0.6667, 0.3579], ["C", 0.3333, 0.0, 0.3579], ["C", 0.1667, 0.1667, 0.3579], ["C", 0.3333, 0.5, 0.3579], ["C", 0.5, 0.8333, 0.3579], ["C", 0.5, 0.3333, 0.3579], ["C", 0.6667, 0.6667, 0.3579], ["C", 0.8333, 0.0, 0.3579], ["C", 0.6667, 0.1667, 0.3579], ["C", 0.8333, 0.5, 0.3579], ["C", 0.0, 0.8333, 0.3579], ["C", 0.0, 0.3333, 0.3579], ["H", 0.1667, 0.6667, 0.335], ["H", 0.3333, 0.0, 0.335], ["H", 0.1667, 0.1667, 0.335], ["H", 0.3333, 0.5, 0.335], ["H", 0.5, 0.8333, 0.335], ["H", 0.5, 0.3333, 0.335], ["H", 0.6667, 0.6667, 0.335], ["H", 0.8333, 0.0, 0.335], ["H", 0.6667, 0.1667, 0.335], ["H", 0.8333, 0.5, 0.335], ["H", 0.0, 0.8333, 0.335], ["H", 0.0, 0.3333, 0.335], ["Si", 0.9985, 0.4951, 0.9997], ["Si", 0.1675, 0.8358, 0.9995], ["Si", 0.0045, 0.0013, 0.9997], ["Si", 0.1642, 0.3322, 0.9998], ["Si", 0.3344, 0.6654, 0.9977], ["Si", 0.3331, 0.1658, 0.0018], ["Si", 0.4972, 0.4955, 0.9997], ["Si", 0.6686, 0.8387, 0.9994], ["Si", 0.4992, 0.9985, 0.0009], ["Si", 0.6652, 0.3329, 0.9998], ["Si", 0.835, 0.6661, 0.9996], ["Si", 0.8364, 0.167, 0.002], ["C", 0.1671, 0.6668, 0.0112], ["C", 0.3336, 0.9993, 0.0141], ["C", 0.1675, 0.1681, 0.0139], ["C", 0.3329, 0.4995, 0.0124], ["C", 0.499, 0.8311, 0.0132], ["C", 0.5, 0.3322, 0.0139], ["C", 0.6661, 0.6668, 0.0115], ["C", 0.8368, 0.9996, 0.0136], ["C", 0.6672, 0.1671, 0.0132], ["C", 0.8331, 0.4989, 0.0129], ["C", 0.9999, 0.8325, 0.0133], ["C", 0.0011, 0.3335, 0.0149], ["Si", 0.1669, 0.6669, 0.0531], ["Si", 0.3332, 0.9995, 0.0542], ["Si", 0.1664, 0.1671, 0.0541], ["Si", 0.3331, 0.5001, 0.0534], ["Si", 0.4993, 0.8322, 0.0537], ["Si", 0.4999, 0.333, 0.0542], ["Si", 0.6664, 0.6669, 0.0532], ["Si", 0.8344, 0.9996, 0.054], ["Si", 0.6667, 0.1672, 0.0539], ["Si", 0.8333, 0.4996, 0.0536], ["Si", 0.9998, 0.8331, 0.0538], ["Si", 0.0003, 0.3334, 0.0545], ["C", 0.1667, 0.5, 0.0673], ["C", 0.3333, 0.8333, 0.0673], ["C", 0.1667, 1.0, 0.0673], ["C", 0.3333, 0.3333, 0.0673], ["C", 0.5, 0.6667, 0.0673], ["C", 0.5, 0.1667, 0.0673], ["C", 0.6667, 0.5, 0.0673], ["C", 0.8333, 0.8333, 0.0673], ["C", 0.6667, 1.0, 0.0673], ["C", 0.8333, 0.3333, 0.0673], ["C", 0.0, 0.6667, 0.0673], ["C", 0.0, 0.1667, 0.0673], ["Si", 0.1667, 0.5, 0.1079], ["Si", 0.3333, 0.8333, 0.1079], ["Si", 0.1667, 1.0, 0.1079], ["Si", 0.3333, 0.3333, 0.1079], ["Si", 0.5, 0.6667, 0.1079], ["Si", 0.5, 0.1667, 0.1079], ["Si", 0.6667, 0.5, 0.1079], ["Si", 0.8333, 0.8333, 0.1079], ["Si", 0.6667, 1.0, 0.1079], ["Si", 0.8333, 0.3333, 0.1079], ["Si", 0.0, 0.6667, 0.1079], ["Si", 0.0, 0.1667, 0.1079], ["C", 0.1667, 0.6667, 0.1214], ["C", 0.3333, 0.0, 0.1214], ["C", 0.1667, 0.1667, 0.1214], ["C", 0.3333, 0.5, 0.1214], ["C", 0.5, 0.8333, 0.1214], ["C", 0.5, 0.3333, 0.1214], ["C", 0.6667, 0.6667, 0.1214], ["C", 0.8333, 0.0, 0.1214], ["C", 0.6667, 0.1667, 0.1214], ["C", 0.8333, 0.5, 0.1214], ["C", 0.0, 0.8333, 0.1214], ["C", 0.0, 0.3333, 0.1214], ["Si", 0.1667, 0.6667, 0.1619], ["Si", 0.3333, 0.0, 0.1619], ["Si", 0.1667, 0.1667, 0.1619], ["Si", 0.3333, 0.5, 0.1619], ["Si", 0.5, 0.8333, 0.1619], ["Si", 0.5, 0.3333, 0.1619], ["Si", 0.6667, 0.6667, 0.1619], ["Si", 0.8333, 0.0, 0.1619], ["Si", 0.6667, 0.1667, 0.1619], ["Si", 0.8333, 0.5, 0.1619], ["Si", 0.0, 0.8333, 0.1619], ["Si", 0.0, 0.3333, 0.1619], ["C", 1.0, 0.5, 0.1753], ["C", 0.1667, 0.8333, 0.1753], ["C", 0.0, 0.0, 0.1753], ["C", 0.1667, 0.3333, 0.1753], ["C", 0.3333, 0.6667, 0.1753], ["C", 0.3333, 0.1667, 0.1753], ["C", 0.5, 0.5, 0.1753], ["C", 0.6667, 0.8333, 0.1753], ["C", 0.5, 1.0, 0.1753], ["C", 0.6667, 0.3333, 0.1753], ["C", 0.8333, 0.6667, 0.1753], ["C", 0.8333, 0.1667, 0.1753], ["Si", 1.0, 0.5, 0.2158], ["Si", 0.1667, 0.8333, 0.2158], ["Si", 0.0, 0.0, 0.2158], ["Si", 0.1667, 0.3333, 0.2158], ["Si", 0.3333, 0.6667, 0.2158], ["Si", 0.3333, 0.1667, 0.2158], ["Si", 0.5, 0.5, 0.2158], ["Si", 0.6667, 0.8333, 0.2158], ["Si", 0.5, 1.0, 0.2158], ["Si", 0.6667, 0.3333, 0.2158], ["Si", 0.8333, 0.6667, 0.2158], ["Si", 0.8333, 0.1667, 0.2158], ["C", 0.1667, 0.6667, 0.2294], ["C", 0.3333, 0.0, 0.2294], ["C", 0.1667, 0.1667, 0.2294], ["C", 0.3333, 0.5, 0.2294], ["C", 0.5, 0.8333, 0.2294], ["C", 0.5, 0.3333, 0.2294], ["C", 0.6667, 0.6667, 0.2294], ["C", 0.8333, 0.0, 0.2294], ["C", 0.6667, 0.1667, 0.2294], ["C", 0.8333, 0.5, 0.2294], ["C", 0.0, 0.8333, 0.2294], ["C", 0.0, 0.3333, 0.2294], ["H", 0.1667, 0.6667, 0.2523], ["H", 0.3333, 0.0, 0.2523], ["H", 0.1667, 0.1667, 0.2523], ["H", 0.3333, 0.5, 0.2523], ["H", 0.5, 0.8333, 0.2523], ["H", 0.5, 0.3333, 0.2523], ["H", 0.6667, 0.6667, 0.2523], ["H", 0.8333, 0.0, 0.2523], ["H", 0.6667, 0.1667, 0.2523], ["H", 0.8333, 0.5, 0.2523], ["H", 0.0, 0.8333, 0.2523], ["H", 0.0, 0.3333, 0.2523], ["O", 0.2217, 0.0996, 0.7243], ["Ge", 0.3713, 0.811, 0.8134], ["O", 0.9431, 0.8952, 0.8598], ["O", 0.9606, 0.2842, 0.6788], ["Ge", 0.5394, 0.3737, 0.9433], ["O", 0.9911, 0.4705, 0.965], ["O", 0.3231, 0.1549, 0.9662], ["Ge", 0.5595, 0.579, 0.8909], ["O", 0.6995, 0.8638, 0.6229], ["O", 0.0177, 0.0113, 0.6216], ["O", 0.4757, 0.817, 0.7839], ["O", 0.4339, 0.4293, 0.6994], ["Ge", 0.4503, 0.3066, 0.8459], ["O", 0.5252, 0.8391, 0.918], ["Si", 0.8434, 0.8811, 0.8872], ["O", 0.9292, 0.5291, 0.7743], ["O", 0.3989, 0.5871, 0.7442], ["Ge", 0.826, 0.3412, 0.7681], ["O", 0.8814, 0.9846, 0.744], ["O", 0.3469, 0.6916, 0.6219], ["O", 0.6631, 0.0543, 0.8647], ["O", 0.0361, 0.0089, 0.9646], ["Ge", 0.1868, 0.7221, 0.7021], ["Si", 0.3413, 0.1241, 0.8957], ["O", 0.8492, 0.5954, 0.8642], ["O", 0.786, 0.3106, 0.8792], ["O", 0.9735, 0.3029, 0.9124], ["Ge", 0.4812, 0.008, 0.6598], ["O", 0.6718, 0.353, 0.6208], ["O", 0.9291, 0.6021, 0.6644], ["O", 0.5289, 0.7135, 0.6655], ["Ge", 0.9893, 0.3187, 0.9486], ["O", 0.9551, 0.7522, 0.8117], ["O", 0.1667, 0.1253, 0.6688], ["O", 0.3928, 0.8314, 0.673], ["O", 0.8087, 0.9046, 0.6863], ["Si", 0.3462, 0.6693, 0.656], ["O", 0.4185, 0.0363, 0.8841], ["O", 0.4433, 0.9833, 0.8277], ["O", 0.5249, 0.4016, 0.7535], ["O", 0.0086, 0.5075, 0.6208], ["Ge", 0.3731, 0.6763, 0.9257], ["O", 0.6862, 0.1239, 0.9236], ["O", 0.356, 0.7092, 0.845], ["O", 0.309, 0.7981, 0.7309], ["O", 0.1963, 0.7172, 0.7994], ["O", 0.4565, 0.2677, 0.9141], ["Ge", 0.8489, 0.6541, 0.9282], ["Ge", 0.4774, 0.5102, 0.6638], ["O", 0.8149, 0.3115, 0.7307], ["Ge", 0.236, 0.0416, 0.6908], ["O", 0.8401, 0.182, 0.6233], ["O", 0.5688, 0.2401, 0.8466], ["Ge", 0.1876, 0.0349, 0.7595], ["Ge", 0.7429, 0.8597, 0.7226], ["O", 0.1725, 0.6368, 0.6651], ["O", 0.3338, 0.6581, 0.9624], ["O", 0.3603, 0.0961, 0.774], ["O", 0.4971, 0.9942, 0.9661], ["Ge", 0.4949, 0.2778, 0.7803], ["O", 0.0706, 0.5545, 0.7173], ["Ge", 0.7544, 0.492, 0.648], ["Ge", 0.6888, 0.8794, 0.6592], ["O", 0.305, 0.5048, 0.664], ["Ge", 0.5119, 0.5228, 0.7307], ["O", 0.6757, 0.8656, 0.9646], ["Ge", 0.2162, 0.6849, 0.8682], ["Ge", 0.9799, 0.3665, 0.7126], ["O", 0.5225, 0.4804, 0.8601], ["Ge", 0.7951, 0.1585, 0.8931], ["Si", 0.1626, 0.1499, 0.6348], ["O", 0.6762, 0.7548, 0.8812], ["O", 0.1545, 0.8078, 0.86], ["O", 0.3074, 0.1555, 0.6214], ["O", 0.0714, 0.2942, 0.7316], ["O", 0.7314, 0.3284, 0.6692], ["O", 0.6896, 0.6787, 0.7295], ["O", 0.1431, 0.797, 0.6235], ["O", 0.1731, 0.8654, 0.9643], ["O", 0.1402, 0.8501, 0.6907], ["Ge", 0.0412, 0.7074, 0.7852], ["O", 0.4828, 0.4709, 0.9645], ["O", 0.8463, 0.1677, 0.967], ["Si", 0.1805, 0.0123, 0.9514], ["O", 0.5933, 0.8837, 0.7274], ["O", 0.4293, 0.3314, 0.8098], ["O", 0.4048, 0.5428, 0.9101], ["O", 0.8393, 0.6631, 0.9647], ["O", 0.6663, 0.0418, 0.6667], ["O", 0.0641, 0.5146, 0.8626], ["Si", 0.0573, 0.6464, 0.642], ["Ge", 0.8125, 0.2359, 0.6567], ["O", 0.8976, 0.2305, 0.7805], ["O", 0.6571, 0.5319, 0.9187], ["O", 0.6547, 0.5445, 0.6686], ["O", 0.3008, 0.1905, 0.8679], ["O", 0.1123, 0.1316, 0.7759], ["O", 0.8254, 0.644, 0.6212], ["O", 0.0866, 0.8438, 0.7592], ["O", 0.9386, 0.5673, 0.9165], ["O", 0.4169, 0.1022, 0.679], ["O", 0.4823, 0.4868, 0.6247], ["Ge", 0.6176, 0.97, 0.9441], ["O", 0.6573, 0.2753, 0.7843], ["Si", 0.5298, 0.0767, 0.8562], ["Ge", 0.9785, 0.7606, 0.8486], ["Ge", 0.4387, 0.7664, 0.7476], ["O", 0.8983, 0.8221, 0.9145], ["O", 0.6526, 0.3363, 0.9641], ["O", 0.8624, 0.0349, 0.895], ["O", 0.4917, 0.0129, 0.6231], ["Ge", 0.9843, 0.1621, 0.7581], ["O", 0.159, 0.2929, 0.6227], ["Ge", 0.9119, 0.4885, 0.8818], ["O", 0.2398, 0.6825, 0.9054], ["O", 0.1459, 0.3277, 0.9646], ["O", 0.2061, 0.0286, 0.9173]]}, "definitions": "The barrier for holes is the channel's valence edge less the insulator's, and that for electrons is the insulator's conduction edge less the channel's. By our own rule, the glass's valence edge passes over one filled level for every 20 anions, which in oxides usually puts it 0.2 to 0.7 eV under the highest, and with nitrogen can put it further. Its conduction edge passes over up to as many empty levels that are spread over fewer than ten atoms.", "run_times": ["r²SCAN and HSE06 on the channel's crystal (8 atoms): 8 s on 16 vCPUs (Intel Xeon).", "melt, quench and vibrations of the glass with PET-MAD, 6 runs (120 atoms): 2,340 to 3,196 s each on 4 vCPUs (AMD EPYC).", "r²SCAN relaxation of the glass in the DFT code, 6 runs (120 atoms): 107 to 389 s each on 16 vCPUs (AMD EPYC, Intel Xeon).", "levels of the glass in the DFT code, once with HSE06 and twice with dielectric-dependent PBE0, 6 runs (120 atoms): 426 to 855 s each on 16 vCPUs (AMD EPYC, Intel Xeon).", "melt and quench of the insulator on the channel with PET-MAD, 10 runs (285 atoms): 647 to 4,274 s each on 16 vCPUs (AMD EPYC, Intel Xeon).", "r²SCAN relaxation of the stack in the DFT code, 10 runs (381 atoms): 244 to 818 s each on 16 vCPUs (Intel Xeon)."]}